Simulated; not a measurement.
{"formula": "RbH2PO3Se", "space_group": "Cm", "property": "electric field gradients and quadrupole couplings", "method": {"name": "r²SCAN", "program": "dft", "known_error": "In our tests on 74 crystals, 83 quadrupole couplings of various elements lay typically 10% from the measured ones, and within 25% four times in five, though small ones can be far off."}, "notes": ["The gradients are for atoms at rest. Vzz is the tensor's principal value of largest size. A coupling is the size of eQVzz/h, for the isotope's tabulated quadrupole moment Q (Stone, IAEA, INDC(NDS)-0833, 2021). A site's number counts its element's sites in the structure's order.", "Our tests had no ²H. Where water or a CH₃, NH₃ or NH₄ group turns, a measured coupling is an average, and can be far smaller.", "The remaining notes are on the crystal's structure and ground state.", "The gap in r²SCAN is typically 20 to 30% too narrow, by our tests."], "structure": {"cell": {"a": 6.659, "b": 6.497, "c": 6.216, "beta": 107.3}, "sites": [["Rb", "2a", 0, 0, 0], ["H", "4b", 0.1661, 0.1997, 0.5883], ["P", "2a", 0.4943, 0, 0.5156], ["O", "2a", 0.2645, 0, 0.5116], ["O", "4b", 0.1048, 0.3097, 0.665], ["Se", "2a", 0.55, 0, 0.1955]], "relaxed_in": "r²SCAN", "starting_structure": "a calculated one from the Alexandria database"}, "values": {"sites": {"Rb": {"Vzz_1e21_V_per_m2": 2.41, "asymmetry": 0.14, "Vzz_axis": "at 89° to its shortest bond (to O)", "isotope": "87Rb", "quadrupole_coupling_size_MHz": 7.77, "highest_NQR_line_MHz": 3.9}, "H": {"Vzz_1e21_V_per_m2": 2.45, "asymmetry": 0.1, "isotope": "2H", "quadrupole_coupling_size_MHz": 0.17, "highest_NQR_line_MHz": 0.132}, "P": {"Vzz_1e21_V_per_m2": -3.93, "asymmetry": 0.47}, "O1": {"Vzz_1e21_V_per_m2": 8.61, "asymmetry": 0.31, "isotope": "17O", "quadrupole_coupling_size_MHz": 5.33, "highest_NQR_line_MHz": 1.57}, "O2": {"Vzz_1e21_V_per_m2": 11.7, "asymmetry": 0.8, "isotope": "17O", "quadrupole_coupling_size_MHz": 7.23, "highest_NQR_line_MHz": 1.98}, "Se": {"Vzz_1e21_V_per_m2": 46.0, "asymmetry": 0.02}}}, "ground_state": {"method": "r²SCAN", "program": "dft", "energy_above_hull_meV_per_atom": 0, "magnetic_order": "none"}, "run_times": {"this_property": ["r²SCAN single point with electric field gradients (8 atoms, 288 k-points): 24 s on 4 vCPUs (Intel Xeon)."]}}